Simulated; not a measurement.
{"formula": "Zr6CoCu", "space_group": "I4/mmm", "property": "optical response and colour of a metal", "method": {"name": "r²SCAN", "program": "dft", "known_error": "In our tests on 21 metals, its reflectance near 633 nm missed the measured one by 4 percentage points in the median, but by 19 to 28 in copper, TiN and AuAl₂, and in an earlier test by 38 in VN."}, "notes": ["The spectrum is that of independent particles, without local fields or spin–orbit coupling. The free electrons' damping isn't calculated, but taken as 0.1 eV. The transitions between bands are smeared by 0.1 eV, and their lifetimes, which would smooth peaks and dips, are left out.", "A reflectance is a flat surface's at normal incidence, and the colour is that of its mirror reflection in daylight. They and ε are means over polarisations. The film is free-standing and has that mean ε, and the sunlight is AM1.5G. The sphere is far smaller than the wavelength, and a value for a range is a mean over photon energy.", "These are the figures of the magnetic order that is given, and can change much with that order. The plasma energy and colour can be far off if the moments are false.", "The lowest plasmon is taken as the first energy at which ε₁ rises through zero with an ε₂ under 2, or under 5 if that zero is sharp. The strongest peak of energy loss can lie far higher. Over 8 eV ε₁ often grazes zero, so the plasmon can be many eV wide, and another zero could have counted. Its energy hasn't been tested against measurement.", "The remaining notes are on the crystal's structure and ground state.", "r²SCAN puts the magnetic metals Cr, Fe and Co too low in energy beside many of their compounds, so one that has been made can seem unstable, most of all where that element is among its competing phases.", "r²SCAN can give a metal moments that are too large, or that the real one lacks, and can choose the wrong order."], "structure": {"cell": {"a": 4.554, "c": 15.442}, "sites": [["Zr", "4e", 0, 0, 0.2497], ["Zr", "8g", 0, 0.5, 0.1071], ["Co", "2a", 0, 0, 0], ["Cu", "2b", 0, 0, 0.5]], "relaxed_in": "r²SCAN", "starting_structure": "a calculated one from the Alexandria database"}, "values": {"unscreened_plasma_energy_of_free_electrons_eV": 3.6, "least_unscreened_plasma_energy_over_polarisations_eV": 2.98, "polarisation_of_plasmon_and_onset": "across c", "lowest_plasmon_eV": 16.39, "interband_onset_eV": null, "reflectance_percent": {"450 nm": 54, "550 nm": 58, "633 nm": 63, "650 nm": 63}, "permittivity_at_633_nm": {"ε1": -7.2, "ε2": 23}, "interband_ε2": {"0.5 eV": 92, "0.75 eV": 72, "1 eV": 55, "1.25 eV": 39, "1.5 eV": 30, "2 eV": 22, "3 eV": 15, "5 eV": 9.1}, "plasmonic_quality_−ε1/ε2_at_633_nm": 0.31, "colour_CIELAB": {"L*": 81, "a*": 3, "b*": 4, "C*": 5}, "sunlight_absorbed_by_an_opaque_piece_percent": 36, "daylight_through_a_10_nm_film_percent": 23, "width_of_hyperbolic_range_eV": 0.0, "absorption_of_a_small_sphere_in_water_um2_per_um3": {"400 to 700 nm": 15, "700 to 1350 nm": 4.1}, "mean_interband_ε2_from_800_to_2500_nm": 55}, "ground_state": {"method": "r²SCAN", "program": "dft", "energy_above_hull_meV_per_atom": 31, "magnetic_order": "ferromagnetic"}, "notes_on_the_results": {"notes": ["The free electrons' plasma energy is 3.60 eV (3.9 across c and 3.0 along c). The plasmon is given for light polarised across c, where the crystal conducts best. With the transitions between bands, the lowest plasmon lies at 16.39 eV, where that polarisation's ε₁ rises through zero and ε₂, with the free electrons' part, is 0.57.", "For light polarised across c, the ε₂ of the transitions between bands is already over 1 at 0.3 eV, the lowest energy that is looked at, so no onset is given. A clear window, in which it stays under 1 just above the plasmon, is looked for only where the plasmon lies under 5 eV.", "At 633 nm, depending on the polarisation, it reflects 61% across c and 66% along c, a contrast of 5 points.", "The absorption of a small sphere of it in water has no strong, clear peak between 0.5 and 5 eV, but rises to 59 μm² per μm³ by 5 eV. The sphere's plasmon needs ε₁ near −3.5 and a small ε₂.", "From 0.3 eV, the lowest energy that is looked at, to 0.44 eV, ε₁ is negative for one polarisation and positive for another. But to count as hyperbolic it has to be larger in size than ε₂ in both, and no such range is 0.05 eV wide. Within that stretch it comes nearest at 0.32 eV, where ε is −70 + 126i across c and 32 + 171i along c."]}, "run_times": {"this_property": ["r²SCAN single point with independent-particle optics (8 atoms, 576 k-points, 138 bands, k·p interpolation between the k-points, spin-polarised): 2.1 min on 4 vCPUs (AMD EPYC)."]}}